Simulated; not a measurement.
{"formula": "Bi2Cu2O2TeSe", "space_group": "P4mm", "property": "phonon spectrum", "method": {"name": "harmonic phonons by finite displacements in r²SCAN", "program": "Our DFT code for the forces and phonopy 4.13 for the interpolation, with our own scripts for the force constants and sums", "known_error": "In our tests of r²SCAN, 11 of 136 crystals with a measured structure had an imaginary mode, and in 7 crystals whose lowest mode was at 20i to 73i cm⁻¹, VASP's lay within 9 cm⁻¹ of it."}, "notes": ["A negative frequency is an imaginary one.", "Wavevectors q are in the reciprocal axes of the conventional cell.", "The vibrations are calculated without spin–orbit coupling, which can shift them with such heavy atoms.", "The remaining notes are on the crystal's structure and ground state.", "r²SCAN puts Cu's and Ag's filled d levels too high, so such a compound's gap is typically 0.6 to 1.1 eV too narrow, and can close.", "With spin–orbit coupling a gap in r²SCAN is usually too narrow, so it needn't be nearer the real one than the gap without."], "caution": "Some of these results are doubtful; see the notes after them.", "values": {"has_imaginary_modes": null, "highest_frequency_cm-1": 465, "optical_frequencies_at_gamma_cm-1": [36, 36, 54, 54, 63, 63, 71, 94, 94, 109, 140, 144, 144, 146, 162, 234, 234, 344, 390, 396, 396], "frequencies_at_zone_boundary_cm-1": {"Z": [14, 14, 38, 38, 51, 55, 55, 61, 61, 64, 102, 102, 111, 141, 141, 148, 148, 178, 235, 235, 343, 396, 396, 465], "R": [41, 42, 51, 52, 56, 58, 69, 71, 82, 90, 108, 127, 128, 140, 142, 145, 168, 169, 309, 327, 334, 342, 357, 386], "X": [44, 44, 49, 51, 55, 57, 65, 68, 81, 90, 108, 129, 131, 139, 142, 145, 167, 167, 307, 329, 333, 344, 354, 384], "A": [44, 52, 62, 62, 70, 70, 83, 83, 89, 92, 135, 135, 140, 148, 148, 165, 165, 177, 235, 240, 274, 274, 406, 446], "M": [48, 58, 60, 60, 70, 70, 82, 83, 89, 92, 134, 134, 140, 150, 150, 166, 166, 178, 236, 240, 274, 274, 413, 451]}, "dispersion_cm-1": {"(ζ, 0, 0)": {"ζ = 0": [0, 0, 0, 36, 36, 54, 54, 63, 63, 71, 94, 94, 109, 139, 144, 144, 146, 162, 234, 234, 344, 390, 396, 396], "ζ = 1/8*": [-19, 19, 39, 42, 48, 55, 59, 61, 65, 83, 94, 96, 116, 139, 144, 144, 149, 161, 244, 248, 339, 381, 392, 397], "ζ = 1/4*": [-13, 31, 45, 55, 56, 58, 61, 71, 74, 92, 101, 108, 129, 135, 140, 143, 159, 163, 269, 287, 327, 361, 382, 396], "ζ = 3/8*": [32, 38, 50, 52, 53, 58, 65, 76, 80, 91, 106, 124, 130, 136, 143, 143, 165, 166, 302, 313, 330, 341, 364, 392], "ζ = 1/2": [44, 44, 49, 51, 55, 57, 65, 68, 81, 90, 108, 129, 131, 139, 142, 145, 167, 167, 307, 329, 333, 344, 354, 384]}, "(ζ, ζ, 0)": {"ζ = 0": [0, 0, 0, 36, 36, 54, 54, 63, 63, 71, 94, 94, 109, 139, 144, 144, 146, 162, 234, 234, 344, 390, 396, 396], "ζ = 1/8*": [-31, 30, 44, 49, 53, 61, 62, 65, 81, 82, 90, 104, 119, 138, 142, 147, 150, 161, 238, 274, 334, 373, 380, 405], "ζ = 1/4": [41, 44, 50, 61, 63, 65, 72, 76, 81, 92, 110, 124, 126, 137, 143, 153, 160, 168, 214, 322, 323, 343, 379, 424], "ζ = 3/8*": [29, 52, 56, 65, 68, 70, 81, 85, 90, 93, 131, 132, 139, 142, 144, 162, 163, 175, 242, 273, 285, 292, 401, 441], "ζ = 1/2": [48, 58, 60, 60, 70, 70, 82, 83, 89, 92, 134, 134, 140, 150, 150, 166, 166, 178, 236, 240, 274, 274, 413, 451]}, "(0, 0, ζ)": {"ζ = 0": [0, 0, 0, 36, 36, 54, 54, 63, 63, 71, 94, 94, 109, 139, 144, 144, 146, 162, 234, 234, 344, 390, 396, 396], "ζ = 1/8*": [6, 6, 17, 36, 36, 54, 54, 63, 63, 73, 95, 95, 110, 138, 143, 143, 149, 164, 234, 234, 344, 396, 396, 402], "ζ = 1/4*": [11, 11, 32, 37, 37, 54, 54, 62, 62, 73, 98, 98, 110, 140, 142, 142, 149, 169, 234, 234, 343, 396, 396, 430], "ζ = 3/8*": [14, 14, 38, 38, 45, 55, 55, 62, 62, 68, 100, 100, 110, 141, 141, 145, 149, 175, 235, 235, 343, 396, 396, 455], "ζ = 1/2": [14, 14, 38, 38, 51, 55, 55, 61, 61, 64, 102, 102, 111, 141, 141, 148, 148, 178, 235, 235, 343, 396, 396, 465]}}, "density_of_states": {"bin_width_cm-1": 25, "percent_of_modes": [1, 8, 18, 14, 5, 17, 9, 0, 0, 2, 2, 4, 4, 3, 3, 3, 3, 1, 0], "percent_imaginary": 1.4}, "mean_frequency_cm-1": null, "zero_point_energy_meV_per_atom": null, "vibrational_entropy_J_per_K_mol_atoms": null, "isochoric_heat_capacity_J_per_K_mol_atoms": null}, "structure": {"cell": {"a": 3.973, "c": 9.343}, "sites": [["Bi", "1a", 0, 0, 0], ["Bi", "1b", 0.5, 0.5, 0.2642], ["Cu", "2c", 0.5, 0, 0.6536], ["O", "2c", 0.5, 0, 0.1286], ["Te", "1a", 0, 0, 0.4628], ["Se", "1b", 0.5, 0.5, 0.8128]], "relaxed_in": "r²SCAN", "starting_structure": "a calculated one from the Open Quantum Materials Database"}, "ground_state": {"method": "r²SCAN", "program": "our DFT code", "energy_above_hull_meV_per_atom": 24, "magnetic_order": "none"}, "notes_on_the_results": {"notes": ["The force constants are from frozen waves at 6 distinct wavevectors, on a superlattice that is at least 7 Å across. The softest waves were calculated again with more k-points. 2 further waves were calculated apart, and the interpolation doesn't use them.", "With so small a gap the electrons are smeared by 0.15 eV, as a metal's are, which can put some of them across it.", "The band gap in r²SCAN is too small for Born charges, so the LO–TO splitting is left out near Γ, and the top of each band of modes may be too low. So may the highest frequency, and any gap between the bands may be too wide or not be real.", "It isn't settled whether any mode is imaginary. Although no mode is imaginary at the wavevectors that were calculated, the interpolation makes 1.4% of the modes between them imaginary, down to 36i cm⁻¹. Calculated directly at q = (1/4, 1/4, 0), where it gave 33i, the lowest mode is 41 cm⁻¹. At its other dips, calculated directly, the lowest mode is 26 cm⁻¹ at q = (1/5, 0, 0) and 27 cm⁻¹ at q = (1/8, 1/8, 1/2).", "The zone's boundary is listed only where a wave doubles the cell. The softest mode there has 83% of its kinetic energy on Bi, and moves the atoms mostly perpendicular to c. Bi moves furthest.", "The sums over the modes don't count as values, since they need every mode to be real, which is in doubt. With every imaginary mode, which is 1.4% of all, taken as a real one of the same size, the sums over the zone give a mean frequency of 156 cm⁻¹, a zero-point energy of 29.1 meV per atom, and at 298 K an entropy of 39.5 and a heat capacity of 23.3 J/(K·mol of atoms). The lowest gap in the spectrum runs from 178 to 234 cm⁻¹.", "The dispersion's lines are in the reciprocal axes of the conventional cell, and run from Γ up to the wave that doubles the primitive cell. A point with * is interpolated, which is least sure for the lowest branches, and can make a real mode imaginary. On a superlattice under 10 Å across, a low mode with * can be off by half or more, as one was in our test of HfVGe. Here the interpolation may well make the lowest modes too soft. Without the LO–TO splitting, its longitudinal modes may be too low at ζ = 0, and any interpolated point is less sure.", "The remaining notes are on the crystal's structure and ground state.", "Spin–orbit coupling takes the ground state's density of states at the Fermi level from 0.00 to 0.03 per eV per atom."]}, "run_times": {"this_property": ["Our DFT code, r²SCAN single point, 3 runs (8 atoms): from 23 s (600 k-points) to 39 s (672 k-points) on 4 vCPUs (AMD EPYC), summing to 93 s.", "Our DFT code, r²SCAN single point, 72 runs: from 18 s (8 atoms, 2,048 k-points) to 8.7 min (64 atoms, 90 k-points) on 16 vCPUs (AMD EPYC), summing to 2.5 h.", "phonopy, phonon spectrum and thermal properties from given force constants (8 atoms): 1 s on 4 vCPUs (AMD EPYC).", "phonopy, phonon density of states from given force constants (8 atoms): 2 s on 4 vCPUs (AMD EPYC).", "phonopy, phonon dispersion from given force constants (8 atoms): 1 s on 4 vCPUs (AMD EPYC).", "Together these used 40 vCPU-hours."]}}